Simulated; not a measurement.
{"formula": "RbTl2TaSe4", "space_group": "I-42m", "property": "effective masses", "method": {"name": "r²SCAN+rVV10 without spin–orbit coupling or phonons, as the bare bands' conductivity masses, averaged over each edge's carriers at 300 K", "program": "The DFT code and BoltzTraP2 26.3.1", "known_error": "Without spin–orbit coupling, masses in compounds of Tl, Pb, Bi, Po or At can be far off, and in our tests on two lead chalcogenides were about four times the measured ones or more."}, "notes": ["A carrier's mass is the harmonic mean over directions.", "The distance to the next band is the least at one k-point, among the states within 0.1 eV of the edge.", "Spin–orbit coupling on its heavy atoms can change the masses markedly.", "Coordinates of k are in the reciprocal axes of the conventional cell.", "The remaining notes are on the crystal's structure and ground state.", "The gap in r²SCAN+rVV10 is typically 20 to 30% too narrow, by our tests.", "With spin–orbit coupling a gap in r²SCAN+rVV10 is usually too narrow, so it needn't be nearer the real one than the gap without."], "structure": {"cell": {"a": 7.869, "c": 8.208}, "sites": [["Rb", "2a", 0, 0, 0], ["Tl", "4c", 0, 0.5, 0], ["Ta", "2b", 0, 0, 0.5], ["Se", "8i", 0.1799, 0.1799, 0.3381]], "relaxed_in": "r²SCAN+rVV10", "starting_structure": "a calculated one from the Open Quantum Materials Database"}, "values": {"electron_mass_mₑ": 1.4, "electron_masses_by_direction_mₑ": {"in the ab plane": 1.5, "along c": 1.3}, "electron_density_of_states_mass_mₑ": 2.3, "effective_density_of_conduction_states_at_300_K_per_cm3": 8.7e+19, "conduction_bottom_at": "near k = (0, 0, 0.75)", "distance_to_the_next_conduction_band_eV": 0.01, "hole_mass_mₑ": 0.67, "hole_masses_by_direction_mₑ": {"in the ab plane": 0.53, "along c": 1.4}, "hole_density_of_states_mass_mₑ": 1.4, "effective_density_of_valence_states_at_300_K_per_cm3": 4.3e+19, "valence_top_at": "zone-boundary point k = (0.5, 0.5, 0)", "distance_to_the_next_valence_band_eV": 0.3}, "ground_state": {"method": "r²SCAN+rVV10", "program": "dft", "energy_above_hull_meV_per_atom": 6, "magnetic_order": "none"}, "run_times": {"this_property": ["r²SCAN+rVV10 single point with band energies (8 atoms, 32 k-points, bands at 30 k-points): 14 s on 4 vCPUs (Intel Xeon).", "r²SCAN+rVV10 single point with band energies, 5 runs (8 atoms, 32 k-points): from 12 s (bands at 320 k-points) to 20 s (bands at 158 k-points) on 16 vCPUs, summing to 78 s.", "BoltzTraP2, band interpolation and Boltzmann transport (8 atoms, 7 bands, 641 irreducible k-points): 17 s on 4 vCPUs (AMD EPYC).", "Together these used 23 vCPU-minutes."]}}